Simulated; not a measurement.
{"formula": "SmTaO4", "space_group": "C2/c", "property": "relaxed structure and formation energy", "method": {"name": "r²SCAN", "program": "our DFT code", "known_error": "On compounds of trivalent lanthanides with 4f in the core in our tests, it missed measured volumes by 1.5% and five formation enthalpies by 0.1 eV per atom on average. Its competing phases and elements may have used any of our builds. Put on one zero, their energies agreed within 0.13 meV per atom in nine of ten, but about one magnetic run in fifty ended in another state."}, "notes": ["A learned potential took the relaxation's first steps, and DFT finished it. No distortion of lower symmetry was looked for, except any that an order of spins or orbitals brings, so the crystal may be unstable against one.", "The values with spin–orbit coupling rest on a further run, with no atom moved. All the others leave it out. In our tests on six compounds, our DFT code and VASP differed by 0.01 eV per atom on average in the coupling's effect on the formation energy.", "The hull is built from a list of measured and predicted phases of these elements, in the same method. Most of those were relaxed by a learned potential and then loosely by DFT, which in a few left the potential's cell as it was.", "A label such as O1 counts that element's sites, in the structure's order.", "The formation energy is relative to rhombohedral Sm, bcc Ta and O₂ molecules.", "Sm is calculated as trivalent, with its 4f electrons held in the core, so their moment and levels are left out. Its PAW file is pslibrary's, regenerated with an added f projector that was set by agreement with VASP.", "Holding 4f in the core leaves false steps in formation energy from one lanthanide to the next. In our tests against measurement, and relative to La₂O₃, the sesquioxides in plain r²SCAN are bound too weakly by 0.4 eV for each Pr, 0.25 for Nd and 0.1 for Sm, and too strongly by up to 0.1 for Tb to Er and 0.2 for Tm. Gd's and Lu's, with 4f in the valence, are 0.15 and 0.2 too weak on that scale. The steps are smaller in alloys. The energy above the hull mostly cancels these steps. A frozen 4f shell overstates the lanthanides' contraction. In our r²SCAN tests against measured cells, insulators' volumes were typically 2% too large with Pr or Nd and 1 to 2% too small with Dy to Tm, against 0.5% too large with Y, La or Lu. Sm's empty 4f level may really lie below the conduction band, and narrow the gap.", "The gap in r²SCAN is usually too narrow, unless a real 4f level lies inside it.", "Its values with spin–orbit coupling are our DFT code's without it, plus the changes that VASP finds in r²SCAN, since our DFT code can't add it with our PAW files that hold 4f electrons in the core."], "values": {"formation_energy_eV_per_atom": -3.531, "energy_above_hull_meV_per_atom": 0, "band_gap_eV": 4.63, "gap_is_direct": false, "least_direct_gap_eV": 4.8, "density_g_per_cm3": 8.51, "volume_Å3_per_atom": 12.86, "magnetic_order_without_4f_moments": "none", "formation_energy_with_spin_orbit_eV_per_atom": -3.515, "band_gap_with_spin_orbit_eV": 4.6, "least_direct_gap_with_spin_orbit_eV": 4.77, "dimensions_of_bonding": 3, "is_polar": false, "nearest_neighbours_Å": {"Ta–O": 1.86, "Sm–O": 2.36}, "neighbours": {"Sm": "8 O at 2.36 to 2.50 Å", "Ta": "6 O (2 at 1.86, 2 at 1.94 and 2 at 2.37 Å) [2 more O at 3.19 Å]", "O1": "1 Ta at 1.86 Å and 2 Sm at 2.36 and 2.42 Å", "O2": "2 Ta at 1.94 and 2.37 Å and 2 Sm at 2.40 and 2.50 Å"}, "shortest_distances_of_other_pairs_Å": {"Ta–Ta": 3.4, "Sm–Ta": 3.57, "Sm–Sm": 3.79}, "lowest_mixture_of_other_formulas": [{"formula": "SmTa3O9", "space_group": "P2_1/m", "share_of_atoms": 0.542, "formation_energy_eV_per_atom": -3.309, "structure_is_by_analogy": true}, {"formula": "Sm3TaO7", "space_group": "C222_1", "share_of_atoms": 0.458, "formation_energy_eV_per_atom": -3.652, "structure_is_from": "the Materials Project"}], "energy_above_that_mixture_meV_per_atom": -65}, "measured": ["Measured: density 8.55 g/cm³ (X-ray diffraction).", "Measured: optical gap 3.68 eV (diffuse reflectance)."], "structure": {"cell": {"a": 7.098, "b": 11.162, "c": 5.106, "beta": 130.27}, "sites": [["Sm", "4e", 0, 0.1315, 0.25], ["Ta", "4e", 0, 0.6004, 0.25], ["O", "8f", 0.1527, 0.2924, 0.6601], ["O", "8f", 0.2384, 0.4685, 0.2042]], "relaxed_in": "r²SCAN", "before_relaxation": {"source": "a calculated one from the Materials Project", "space_group": "C2/c", "cell": {"a": 7.098, "b": 11.169, "c": 5.106, "beta": 130.16}, "sites": [["Sm", "4e", 0, 0.1318, 0.25], ["Ta", "4e", 0, 0.5999, 0.25], ["O", "8f", 0.1531, 0.2922, 0.6604], ["O", "8f", 0.238, 0.4685, 0.2061]]}}, "notes_on_the_results": {"notes": ["Through its 8 O, Sm shares edges with 4 Sm and 4 Ta, and corners with 4 Ta. Through its 6 O, Ta shares edges with 4 Sm and 2 Ta, and corners with 4 Sm.", "Another structure of this formula, one from the Materials Project in space group P2/c, lies 4 meV per atom below the crystal, which counts as a tie, and has nearly the same volume.", "The relaxed crystal is itself among the listed phases, one from the Materials Project, and the Materials Project or the COD lists a sample in its space group.", "No moments survive from a start with parallel spins.", "The band gap is indirect, from Γ to the zone-boundary point k = (0, 1, 0). The least direct gap lies at a point near k = (0, 0.85, 0). Here k is in the reciprocal axes of the conventional cell.", "In VASP's r²SCAN, the gap with spin–orbit coupling is 4.60 eV, against 4.63 eV without it."]}, "run_times": {"relaxation_and_ground_state": ["The learned potential PET-OMat, first guess at the structure, which DFT may not use (12 atoms): 9 s on 4 vCPUs (AMD EPYC).", "Our DFT code, r²SCAN single point, 2 runs (12 atoms): 12 s (60 k-points, spin-polarised) and 14 s (256 k-points) on 4 vCPUs (AMD EPYC).", "Our DFT code, r²SCAN relaxation (12 atoms, 60 k-points, 6 steps): 17 s on 4 vCPUs (AMD EPYC).", "Our DFT code, r²SCAN single point with band energies (12 atoms, 60 k-points, bands at 129 k-points): 6 s on 16 vCPUs (AMD EPYC).", "Our DFT code, r²SCAN single point with band energies, 2 runs (12 atoms, 60 k-points): 9 s (bands at 9 k-points) and 12 s (bands at 20 k-points) on 4 vCPUs (AMD EPYC)."]}}